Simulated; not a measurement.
{"formula": "CuPdZr2F11", "space_group": "C2/m", "property": "magnetic ground state among collinear orders", "method": {"name": "r²SCAN", "program": "dft", "known_error": "On oxides and halides that come out as metals without a U in our tests, it told rightly whether a magnet has a net moment or is an antiferromagnet in 25 of 44, and gave moments to 32 of 38 that have no magnetic order. Its competing phases and elements may have used one too. Put on one zero, their energies agreed within 0.13 meV per atom in nine of ten, but about one magnetic run in fifty ended in another state."}, "notes": ["The moments are spins alone, and a site's is that within a sphere whose radius is about 0.4 of its atom's shortest bond.", "A label such as F4 counts that element's sites, in the structure's order.", "Without a U, r²SCAN can turn an insulating oxide or halide with moments into a metal.", "r²SCAN can give a metal moments that are too large, or that the real one lacks, and can choose the wrong order."], "caution": "Some of these results are doubtful; see the notes after them.", "structure": {"cell": {"a": 9.119, "b": 6.835, "c": 7.897, "beta": 116.16}, "sites": [["Cu", "2a", 0, 0, 0], ["Pd", "2c", 0, 0, 0.5], ["Zr", "4i", 0.4856, 0, 0.2251], ["F", "2d", 0, 0.5, 0.5], ["F", "4g", 0, 0.3306, 0], ["F", "4i", 0.2384, 0, 0.0981], ["F", "4i", 0.2737, 0, 0.6495], ["F", "8j", -0.0181, 0.2114, 0.2844]], "relaxed_in": "r²SCAN", "starting_structure": "a calculated one from the Open Quantum Materials Database"}, "values": {"magnetic_order": "ferromagnetic", "kind_of_order_is_decided_in_this_method": false, "net_moment_μB_per_formula_unit": 2.0, "magnetisation_T": 0.11, "site_moments_μB": {"Cu": 0.24, "Pd": 1.31, "F4": 0.03, "F5": 0.05}, "spin_polarisation_at_fermi_level_percent": -100, "whole_band_gap_of_the_insulating_spin_eV": 3.17, "list_of_orders": [{"order": "parallel spins", "energy_meV_per_magnetic_atom": 0}, {"order": "spins opposed in all of the Pd–Pd pairs at 5.70 Å and none at 7.91 Å", "energy_meV_per_magnetic_atom": 2.2}, {"order": "spins opposed in none of the Pd–Pd pairs at 5.70 Å and all at 7.91 Å", "energy_meV_per_magnetic_atom": 4.1}, {"order": "spins opposed in all of the Pd–Pd pairs at 5.70 Å and all at 7.91 Å", "energy_meV_per_magnetic_atom": 4.8}]}, "ground_state": {"method": "r²SCAN", "program": "dft", "energy_above_hull_meV_per_atom": 99}, "notes_on_the_results": {"notes": ["By their coarse meshes of k-points, the list's energies can be several meV off.", "The polarisation is averaged over about 0.1 eV, and is negative since it favours the minority spin.", "The magnetic order is undecided, since the lowest states are too close to rank with confidence. One of them has opposed spins and no net moment, and the values are for another.", "This is the lowest state found from ten collinear starts. The list's distances and energies, per Pd, are from rougher runs with fewer k-points, on the structure to which parallel spins first relaxed. With the two compared states relaxed and with the full k-points, the best other state (spins opposed in half of the pairs at 5.70 Å and none at 7.91 Å) lies 0.9 meV per Pd higher. The list leaves out further states, from +9.6 up.", "Parallel spins gain 15.6 meV per Pd by a distortion that changes the crystal's symmetry, to which an opposed order led, and the comparison allows for that.", "The ground state's Fermi level lies about 0.2 eV above a gap of about 0.7 eV, with 1 electron between them for every 15 atoms, and about 0.6 eV below a gap of about 1.6 eV, with 2 holes between them for every 15 atoms. It is a half-metal, with its gap in the majority spin."]}}